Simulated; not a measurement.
{"material": "amorphous Zn₀.₉Ta₀.₁O₁.₁₅ on 4H-SiC", "family": "amorphous insulators on GaN and silicon carbide", "design": {"channel": "4H-SiC", "host": "Zn", "guest": "Ta", "share": 0.1, "nitrogen": 0}, "what": "one periodic stack of amorphous Zn₀.₉Ta₀.₁O₁.₁₅ and 4H-SiC(0001), with two interfaces", "formula": "Ta6Zn51C120H24O78Si120", "method": "Quenched from the melt with the learned potential PET-MAD, and partly relaxed in r²SCAN with the channel's inner planes held. The barriers use this stack's line-up, HSE06 edges for the channel, and dielectric-dependent PBE0 edges for the vibrating glass. The channel is two mirrored halves, whose backs are capped with hydrogen and face each other across a gap.", "check_against_measurements": {"summary": "Barriers for holes were compared with 18 photoemission values from three groups, mostly of simple oxides on GaN. A change of insulator within one group's values was 0.63 eV off, against 1.03 eV for predicting no change, but among the metal oxides alone it was hardly better than predicting no change. Barriers for electrons failed the same check (1.6 eV off, no better than no change), and oxynitrides, the interface's own dipole and the other properties are unchecked.", "properties": {"barrier for holes": {"bar": "missed, with an error in a change of 0.63 eV, where 0.5 was allowed and predicting no change gives 1.03", "least_change_taken_as_resolved": "0.65 eV"}}, "failed": {"barrier for electrons": "an error in a change of 1.63 eV, against a bar of 0.50 and 1.60 for predicting no change"}}, "known_limit": "Against 12 measured cases on GaN and SiC, ten of this method's conduction edges were within about 0.8 eV, as often high as low. MgO's was about 3 eV too low, and that of an oxide of Al and Ti 1.5 eV too high. So a change in the barrier for electrons between insulators was no better than predicting none.", "caveats": ["By our own rule, a cell is partly crystallised if its cations' strongest Bragg peak is over half a perfect crystal's. Glassy ones have 0.15 to 0.4 of it, and some lie between.", "The hybrid's gaps of these glasses can miss those of real films by about 2 eV either way. Silica's is 9.9 eV against a measured 8.9 (Afanas'ev and Stesmans, 2000), and MgO's barriers on GaN are 2.3 eV for holes and 0.1 for electrons, against a measured 1.2 and 2.8 (Supardan and colleagues, 2019)."], "quench_ps": 15.3, "partly_crystallised": false, "strongest_bragg_peak_of_the_cations": 0.477, "barriers_ev": {"electrons": -1.021, "holes": 1.445}, "r2scan_gap_at_one_k_point_ev": 1.962, "largest_force_left_ev_angstrom": 0.103, "structure_from_learned_potential": {"lattice_angstrom": [[9.228, 5.328, 0.0], [-9.228, 5.328, 0.0], [0.0, 0.0, 45.948]], "sites_fractional": [["Si", 0.0039, 0.5035, 0.5966], ["Si", 0.1679, 0.8366, 0.5968], ["Si", 0.9994, 0.0029, 0.5962], ["Si", 0.166, 0.3337, 0.5961], ["Si", 0.3351, 0.6693, 0.5964], ["Si", 0.3334, 0.1668, 0.5969], ["Si", 0.5033, 0.4987, 0.5961], ["Si", 0.6674, 0.8335, 0.5965], ["Si", 0.5009, 0.9974, 0.5961], ["Si", 0.6667, 0.3314, 0.5968], ["Si", 0.8352, 0.6683, 0.5963], ["Si", 0.8354, 0.1682, 0.5962], ["C", 0.1685, 0.6696, 0.5829], ["C", 0.3346, 0.0016, 0.583], ["C", 0.1679, 0.1676, 0.5829], ["C", 0.3351, 0.5005, 0.5836], ["C", 0.5012, 0.8327, 0.5823], ["C", 0.5009, 0.3317, 0.583], ["C", 0.6678, 0.6663, 0.5827], ["C", 0.8332, 0.0011, 0.5826], ["C", 0.6678, 0.1666, 0.5832], ["C", 0.8338, 0.4995, 0.5835], ["C", 0.001, 0.8359, 0.5832], ["C", 0.0013, 0.3355, 0.5825], ["Si", 0.167, 0.6673, 0.5418], ["Si", 0.3333, 0.0003, 0.5418], ["Si", 0.1669, 0.1667, 0.5417], ["Si", 0.3337, 0.5002, 0.5419], ["Si", 0.5001, 0.8331, 0.5416], ["Si", 0.5001, 0.3328, 0.5417], ["Si", 0.6667, 0.6665, 0.5417], ["Si", 0.8331, 0.0001, 0.5416], ["Si", 0.6668, 0.1667, 0.5418], ["Si", 0.8332, 0.4997, 0.5419], ["Si", 0.0001, 0.8339, 0.5418], ["Si", 0.0001, 0.3338, 0.5416], ["C", 0.1667, 0.5, 0.528], ["C", 0.3333, 0.8333, 0.528], ["C", 0.1667, 1.0, 0.528], ["C", 0.3333, 0.3333, 0.528], ["C", 0.5, 0.6667, 0.528], ["C", 0.5, 0.1667, 0.528], ["C", 0.6667, 0.5, 0.528], ["C", 0.8333, 0.8333, 0.528], ["C", 0.6667, 1.0, 0.528], ["C", 0.8333, 0.3333, 0.528], ["C", 0.0, 0.6667, 0.528], ["C", 0.0, 0.1667, 0.528], ["Si", 0.1667, 0.5, 0.4868], ["Si", 0.3333, 0.8333, 0.4868], ["Si", 0.1667, 1.0, 0.4868], ["Si", 0.3333, 0.3333, 0.4868], ["Si", 0.5, 0.6667, 0.4868], ["Si", 0.5, 0.1667, 0.4868], ["Si", 0.6667, 0.5, 0.4868], ["Si", 0.8333, 0.8333, 0.4868], ["Si", 0.6667, 1.0, 0.4868], ["Si", 0.8333, 0.3333, 0.4868], ["Si", 0.0, 0.6667, 0.4868], ["Si", 0.0, 0.1667, 0.4868], ["C", 0.1667, 0.6667, 0.4731], ["C", 0.3333, 0.0, 0.4731], ["C", 0.1667, 0.1667, 0.4731], ["C", 0.3333, 0.5, 0.4731], ["C", 0.5, 0.8333, 0.4731], ["C", 0.5, 0.3333, 0.4731], ["C", 0.6667, 0.6667, 0.4731], ["C", 0.8333, 0.0, 0.4731], ["C", 0.6667, 0.1667, 0.4731], ["C", 0.8333, 0.5, 0.4731], ["C", 0.0, 0.8333, 0.4731], ["C", 0.0, 0.3333, 0.4731], ["Si", 0.1667, 0.6667, 0.432], ["Si", 0.3333, 0.0, 0.432], ["Si", 0.1667, 0.1667, 0.432], ["Si", 0.3333, 0.5, 0.432], ["Si", 0.5, 0.8333, 0.432], ["Si", 0.5, 0.3333, 0.432], ["Si", 0.6667, 0.6667, 0.432], ["Si", 0.8333, 0.0, 0.432], ["Si", 0.6667, 0.1667, 0.432], ["Si", 0.8333, 0.5, 0.432], ["Si", 0.0, 0.8333, 0.432], ["Si", 0.0, 0.3333, 0.432], ["C", 1.0, 0.5, 0.4184], ["C", 0.1667, 0.8333, 0.4184], ["C", 0.0, 0.0, 0.4184], ["C", 0.1667, 0.3333, 0.4184], ["C", 0.3333, 0.6667, 0.4184], ["C", 0.3333, 0.1667, 0.4184], ["C", 0.5, 0.5, 0.4184], ["C", 0.6667, 0.8333, 0.4184], ["C", 0.5, 1.0, 0.4184], ["C", 0.6667, 0.3333, 0.4184], ["C", 0.8333, 0.6667, 0.4184], ["C", 0.8333, 0.1667, 0.4184], ["Si", 1.0, 0.5, 0.3772], ["Si", 0.1667, 0.8333, 0.3772], ["Si", 0.0, 0.0, 0.3772], ["Si", 0.1667, 0.3333, 0.3772], ["Si", 0.3333, 0.6667, 0.3772], ["Si", 0.3333, 0.1667, 0.3772], ["Si", 0.5, 0.5, 0.3772], ["Si", 0.6667, 0.8333, 0.3772], ["Si", 0.5, 1.0, 0.3772], ["Si", 0.6667, 0.3333, 0.3772], ["Si", 0.8333, 0.6667, 0.3772], ["Si", 0.8333, 0.1667, 0.3772], ["C", 0.1667, 0.6667, 0.3635], ["C", 0.3333, 0.0, 0.3635], ["C", 0.1667, 0.1667, 0.3635], ["C", 0.3333, 0.5, 0.3635], ["C", 0.5, 0.8333, 0.3635], ["C", 0.5, 0.3333, 0.3635], ["C", 0.6667, 0.6667, 0.3635], ["C", 0.8333, 0.0, 0.3635], ["C", 0.6667, 0.1667, 0.3635], ["C", 0.8333, 0.5, 0.3635], ["C", 0.0, 0.8333, 0.3635], ["C", 0.0, 0.3333, 0.3635], ["H", 0.1667, 0.6667, 0.3402], ["H", 0.3333, 0.0, 0.3402], ["H", 0.1667, 0.1667, 0.3402], ["H", 0.3333, 0.5, 0.3402], ["H", 0.5, 0.8333, 0.3402], ["H", 0.5, 0.3333, 0.3402], ["H", 0.6667, 0.6667, 0.3402], ["H", 0.8333, 0.0, 0.3402], ["H", 0.6667, 0.1667, 0.3402], ["H", 0.8333, 0.5, 0.3402], ["H", 0.0, 0.8333, 0.3402], ["H", 0.0, 0.3333, 0.3402], ["Si", 0.999, 0.5005, 0.0011], ["Si", 0.1625, 0.8347, 0.9991], ["Si", 0.9993, 0.0009, 0.9987], ["Si", 0.1654, 0.336, 0.0002], ["Si", 0.3292, 0.666, 0.0003], ["Si", 0.3346, 0.1703, 0.9998], ["Si", 0.5002, 0.5021, 0.0005], ["Si", 0.6641, 0.8355, 0.9996], ["Si", 0.498, 0.0019, 0.9996], ["Si", 0.6655, 0.336, 0.9995], ["Si", 0.8306, 0.6689, 0.0013], ["Si", 0.833, 0.1668, 0.9993], ["C", 0.165, 0.669, 0.0136], ["C", 0.3306, 0.0012, 0.013], ["C", 0.1664, 0.1688, 0.0128], ["C", 0.3326, 0.5013, 0.0135], ["C", 0.4965, 0.8338, 0.0133], ["C", 0.4999, 0.3354, 0.0138], ["C", 0.6643, 0.6688, 0.014], ["C", 0.8328, 0.0005, 0.0131], ["C", 0.666, 0.1686, 0.013], ["C", 0.832, 0.5011, 0.0138], ["C", 0.9984, 0.8352, 0.0137], ["C", 0.999, 0.334, 0.014], ["Si", 0.1665, 0.6675, 0.0548], ["Si", 0.3327, 0.0001, 0.0544], ["Si", 0.1665, 0.1669, 0.0544], ["Si", 0.3333, 0.5002, 0.0548], ["Si", 0.4993, 0.8335, 0.0546], ["Si", 0.5, 0.3335, 0.0548], ["Si", 0.6663, 0.6672, 0.0549], ["Si", 0.8334, 1.0, 0.0544], ["Si", 0.6666, 0.167, 0.0544], ["Si", 0.833, 0.4999, 0.0549], ["Si", 0.9999, 0.834, 0.0547], ["Si", 0.9997, 0.3331, 0.0549], ["C", 0.1667, 0.5, 0.0684], ["C", 0.3333, 0.8333, 0.0684], ["C", 0.1667, 1.0, 0.0684], ["C", 0.3333, 0.3333, 0.0684], ["C", 0.5, 0.6667, 0.0684], ["C", 0.5, 0.1667, 0.0684], ["C", 0.6667, 0.5, 0.0684], ["C", 0.8333, 0.8333, 0.0684], ["C", 0.6667, 1.0, 0.0684], ["C", 0.8333, 0.3333, 0.0684], ["C", 0.0, 0.6667, 0.0684], ["C", 0.0, 0.1667, 0.0684], ["Si", 0.1667, 0.5, 0.1096], ["Si", 0.3333, 0.8333, 0.1096], ["Si", 0.1667, 1.0, 0.1096], ["Si", 0.3333, 0.3333, 0.1096], ["Si", 0.5, 0.6667, 0.1096], ["Si", 0.5, 0.1667, 0.1096], ["Si", 0.6667, 0.5, 0.1096], ["Si", 0.8333, 0.8333, 0.1096], ["Si", 0.6667, 1.0, 0.1096], ["Si", 0.8333, 0.3333, 0.1096], ["Si", 0.0, 0.6667, 0.1096], ["Si", 0.0, 0.1667, 0.1096], ["C", 0.1667, 0.6667, 0.1233], ["C", 0.3333, 0.0, 0.1233], ["C", 0.1667, 0.1667, 0.1233], ["C", 0.3333, 0.5, 0.1233], ["C", 0.5, 0.8333, 0.1233], ["C", 0.5, 0.3333, 0.1233], ["C", 0.6667, 0.6667, 0.1233], ["C", 0.8333, 0.0, 0.1233], ["C", 0.6667, 0.1667, 0.1233], ["C", 0.8333, 0.5, 0.1233], ["C", 0.0, 0.8333, 0.1233], ["C", 0.0, 0.3333, 0.1233], ["Si", 0.1667, 0.6667, 0.1644], ["Si", 0.3333, 0.0, 0.1644], ["Si", 0.1667, 0.1667, 0.1644], ["Si", 0.3333, 0.5, 0.1644], ["Si", 0.5, 0.8333, 0.1644], ["Si", 0.5, 0.3333, 0.1644], ["Si", 0.6667, 0.6667, 0.1644], ["Si", 0.8333, 0.0, 0.1644], ["Si", 0.6667, 0.1667, 0.1644], ["Si", 0.8333, 0.5, 0.1644], ["Si", 0.0, 0.8333, 0.1644], ["Si", 0.0, 0.3333, 0.1644], ["C", 1.0, 0.5, 0.178], ["C", 0.1667, 0.8333, 0.178], ["C", 0.0, 0.0, 0.178], ["C", 0.1667, 0.3333, 0.178], ["C", 0.3333, 0.6667, 0.178], ["C", 0.3333, 0.1667, 0.178], ["C", 0.5, 0.5, 0.178], ["C", 0.6667, 0.8333, 0.178], ["C", 0.5, 1.0, 0.178], ["C", 0.6667, 0.3333, 0.178], ["C", 0.8333, 0.6667, 0.178], ["C", 0.8333, 0.1667, 0.178], ["Si", 1.0, 0.5, 0.2192], ["Si", 0.1667, 0.8333, 0.2192], ["Si", 0.0, 0.0, 0.2192], ["Si", 0.1667, 0.3333, 0.2192], ["Si", 0.3333, 0.6667, 0.2192], ["Si", 0.3333, 0.1667, 0.2192], ["Si", 0.5, 0.5, 0.2192], ["Si", 0.6667, 0.8333, 0.2192], ["Si", 0.5, 1.0, 0.2192], ["Si", 0.6667, 0.3333, 0.2192], ["Si", 0.8333, 0.6667, 0.2192], ["Si", 0.8333, 0.1667, 0.2192], ["C", 0.1667, 0.6667, 0.2329], ["C", 0.3333, 0.0, 0.2329], ["C", 0.1667, 0.1667, 0.2329], ["C", 0.3333, 0.5, 0.2329], ["C", 0.5, 0.8333, 0.2329], ["C", 0.5, 0.3333, 0.2329], ["C", 0.6667, 0.6667, 0.2329], ["C", 0.8333, 0.0, 0.2329], ["C", 0.6667, 0.1667, 0.2329], ["C", 0.8333, 0.5, 0.2329], ["C", 0.0, 0.8333, 0.2329], ["C", 0.0, 0.3333, 0.2329], ["H", 0.1667, 0.6667, 0.2562], ["H", 0.3333, 0.0, 0.2562], ["H", 0.1667, 0.1667, 0.2562], ["H", 0.3333, 0.5, 0.2562], ["H", 0.5, 0.8333, 0.2562], ["H", 0.5, 0.3333, 0.2562], ["H", 0.6667, 0.6667, 0.2562], ["H", 0.8333, 0.0, 0.2562], ["H", 0.6667, 0.1667, 0.2562], ["H", 0.8333, 0.5, 0.2562], ["H", 0.0, 0.8333, 0.2562], ["H", 0.0, 0.3333, 0.2562], ["O", 0.4786, 0.1135, 0.7493], ["O", 0.0043, 0.5012, 0.9653], ["O", 0.0438, 0.7254, 0.7961], ["O", 0.6841, 0.7061, 0.9142], ["O", 0.8764, 0.6888, 0.7418], ["O", 0.8558, 0.0159, 0.6841], ["O", 0.4338, 0.0504, 0.8569], ["Zn", 0.19, 0.0065, 0.664], ["Zn", 0.4926, 0.3041, 0.7502], ["O", 0.857, 0.1999, 0.7521], ["Zn", 0.859, 0.1825, 0.8796], ["O", 0.9111, 0.4187, 0.8005], ["Ta", 0.9006, 0.5654, 0.7784], ["O", 0.2444, 0.6956, 0.8576], ["O", 0.8226, 0.8793, 0.782], ["O", 0.8489, 0.1794, 0.6321], ["Ta", 0.382, 0.6894, 0.8312], ["Zn", 0.0356, 0.3708, 0.7477], ["Zn", 0.1815, 0.8589, 0.825], ["Zn", 0.461, 0.4263, 0.8686], ["Zn", 0.7796, 0.3676, 0.8344], ["Zn", 0.2433, 0.2101, 0.8118], ["Zn", 0.057, 0.3577, 0.8175], ["Zn", 0.6194, 0.7741, 0.8769], ["O", 0.593, 0.2209, 0.8063], ["Zn", 0.0693, 0.5258, 0.873], ["O", 0.739, 0.581, 0.7956], ["Zn", 0.8349, 0.8361, 0.6572], ["O", 0.8747, 0.0561, 0.9048], ["O", 0.5316, 0.6434, 0.7422], ["O", 0.6624, 0.324, 0.6336], ["Zn", 0.6813, 0.5229, 0.6575], ["O", 0.9947, 0.3269, 0.6796], ["O", 0.1693, 0.8421, 0.6325], ["Zn", 0.8478, 0.0787, 0.7881], ["Zn", 0.6771, 0.2007, 0.766], ["Ta", 0.6663, 0.5529, 0.9351], ["Zn", 0.7101, 0.7629, 0.8157], ["Zn", 0.3369, 0.3337, 0.9364], ["O", 0.2835, 0.2464, 0.8543], ["O", 0.8985, 0.5289, 0.8621], ["O", 0.3477, 0.5132, 0.677], ["Zn", 0.174, 0.5139, 0.6623], ["Ta", 0.9911, 0.1673, 0.6609], ["O", 0.2866, 0.4706, 0.9112], ["Zn", 0.4987, 0.1584, 0.9398], ["Zn", 0.9756, 0.8593, 0.7187], ["O", 0.9918, 0.3529, 0.9183], ["Zn", 0.7421, 0.9086, 0.9281], ["O", 0.0092, 0.8461, 0.6795], ["O", 0.7731, 0.7757, 0.8536], ["O", 0.1579, 0.3269, 0.6319], ["O", 0.6155, 0.4071, 0.8517], ["Zn", 0.5057, 0.6637, 0.6524], ["Zn", 0.8352, 0.0571, 0.7247], ["Ta", 0.5575, 0.0447, 0.827], ["O", 0.3688, 0.8722, 0.81], ["O", 0.16, 0.1753, 0.6787], ["O", 0.4074, 0.3519, 0.7863], ["O", 0.6669, 0.6798, 0.6804], ["Zn", 0.008, 0.6761, 0.6606], ["O", 0.7377, 0.1718, 0.8483], ["O", 0.0078, 0.0053, 0.9632], ["Zn", 0.1588, 0.2784, 0.8819], ["Zn", 0.5311, 0.0293, 0.8916], ["O", 0.6686, 0.8277, 0.6318], ["Zn", 0.8116, 0.3085, 0.9407], ["O", 0.4019, 0.3127, 0.7151], ["O", 0.0437, 0.3395, 0.8604], ["Zn", 0.819, 0.4998, 0.719], ["Zn", 0.8483, 0.3544, 0.6551], ["O", 0.6631, 0.3419, 0.9636], ["Zn", 0.9973, 0.6623, 0.9428], ["O", 0.3385, 0.6747, 0.6322], ["O", 0.823, 0.4943, 0.679], ["Zn", 0.3301, 0.8364, 0.6557], ["Zn", 0.271, 0.0822, 0.8757], ["Zn", 0.6184, 0.7748, 0.7078], ["O", 0.5201, 0.401, 0.911], ["O", 0.2409, 0.5292, 0.808], ["O", 0.6482, 0.8321, 0.9644], ["O", 0.336, 0.1717, 0.6334], ["O", 0.3256, 0.0062, 0.9115], ["O", 0.0102, 0.5392, 0.7438], ["Zn", 0.361, 0.5047, 0.7767], ["Zn", 0.3969, 0.4916, 0.7158], ["O", 0.5064, 0.5014, 0.9645], ["Zn", 0.0304, 0.9803, 0.7791], ["O", 0.8211, 0.6641, 0.9658], ["O", 0.4984, 0.9914, 0.6314], ["O", 0.3381, 0.8206, 0.7458], ["O", 0.3166, 0.6555, 0.964], ["Zn", 0.1844, 0.68, 0.7237], ["O", 0.2095, 0.0208, 0.7959], ["O", 0.1793, 0.6811, 0.6825], ["O", 0.7142, 0.3985, 0.7529], ["O", 0.8399, 0.6718, 0.632], ["O", 0.2227, 0.4042, 0.7427], ["O", 0.1146, 0.8726, 0.8634], ["O", 0.6182, 0.9337, 0.7246], ["O", 0.994, 0.0154, 0.6319], ["O", 0.6607, 0.2173, 0.9094], ["Zn", 0.2379, 0.8223, 0.8888], ["O", 0.0252, 0.04, 0.7372], ["O", 0.8226, 0.5352, 0.9192], ["O", 0.1487, 0.8327, 0.9633], ["O", 0.3434, 0.1772, 0.9636], ["O", 0.011, 0.5103, 0.6324], ["O", 0.508, 0.4905, 0.6323], ["O", 0.4475, 0.5937, 0.8563], ["O", 0.5145, 0.7023, 0.7973], ["Ta", 0.1652, 0.5011, 0.9348], ["Zn", 0.7096, 0.6874, 0.761], ["Zn", 0.4585, 0.9865, 0.7172], ["Zn", 0.5682, 0.3966, 0.811], ["Zn", 0.5212, 0.8332, 0.7645], ["Zn", 0.1789, 0.0107, 0.9401], ["O", 0.0466, 0.1841, 0.8013], ["O", 0.4944, 0.0007, 0.9641], ["Zn", 0.3298, 0.9621, 0.7735], ["Zn", 0.7105, 0.3937, 0.8869], ["O", 0.1687, 0.349, 0.9641], ["Zn", 0.9072, 0.7159, 0.8606], ["Zn", 0.1992, 0.2094, 0.7239], ["Zn", 0.3294, 0.3391, 0.6569], ["O", 0.5624, 0.8761, 0.8448], ["O", 0.643, 0.0143, 0.7896], ["O", 0.3774, 0.013, 0.6813], ["O", 0.8414, 0.1697, 0.964], ["Zn", 0.4716, 0.8274, 0.9447], ["O", 0.1788, 0.1711, 0.9144], ["Zn", 0.0001, 0.1568, 0.938], ["O", 0.5456, 0.8688, 0.9061], ["O", 0.1453, 0.6494, 0.9144], ["Zn", 0.5006, 0.1515, 0.6523]]}, "structure_after_r2scan": {"lattice_angstrom": [[9.228, 5.328, 0.0], [-9.228, 5.328, 0.0], [0.0, 0.0, 45.948]], "sites_fractional": [["Si", 0.0037, 0.5021, 0.5965], ["Si", 0.1681, 0.8352, 0.5967], ["Si", 0.9993, 0.0016, 0.596], ["Si", 0.1659, 0.3324, 0.596], ["Si", 0.3352, 0.6677, 0.5964], ["Si", 0.3333, 0.1652, 0.5968], ["Si", 0.503, 0.4971, 0.596], ["Si", 0.6675, 0.8322, 0.5966], ["Si", 0.501, 0.996, 0.5961], ["Si", 0.6664, 0.33, 0.5967], ["Si", 0.8351, 0.6668, 0.5963], ["Si", 0.8352, 0.1667, 0.5961], ["C", 0.1685, 0.6683, 0.5829], ["C", 0.3347, 0.0003, 0.5829], ["C", 0.1678, 0.1665, 0.5829], ["C", 0.3349, 0.4992, 0.5835], ["C", 0.5012, 0.8314, 0.5824], ["C", 0.5006, 0.3304, 0.5829], ["C", 0.6678, 0.6652, 0.5827], ["C", 0.833, 0.9998, 0.5826], ["C", 0.6678, 0.1654, 0.5832], ["C", 0.8337, 0.4983, 0.5835], ["C", 0.001, 0.8347, 0.5832], ["C", 0.0011, 0.3343, 0.5826], ["Si", 0.1671, 0.6671, 0.5418], ["Si", 0.3333, 0.0, 0.5418], ["Si", 0.1669, 0.1664, 0.5417], ["Si", 0.3336, 0.5, 0.5419], ["Si", 0.5002, 0.8329, 0.5416], ["Si", 0.5001, 0.3326, 0.5417], ["Si", 0.6667, 0.6664, 0.5417], ["Si", 0.8329, 0.9998, 0.5416], ["Si", 0.6669, 0.1664, 0.5418], ["Si", 0.8331, 0.4993, 0.542], ["Si", 0.0002, 0.8337, 0.5418], ["Si", 0.0001, 0.3335, 0.5416], ["C", 0.1667, 0.5, 0.528], ["C", 0.3333, 0.8333, 0.528], ["C", 0.1667, 1.0, 0.528], ["C", 0.3333, 0.3333, 0.528], ["C", 0.5, 0.6667, 0.528], ["C", 0.5, 0.1667, 0.528], ["C", 0.6667, 0.5, 0.528], ["C", 0.8333, 0.8333, 0.528], ["C", 0.6667, 1.0, 0.528], ["C", 0.8333, 0.3333, 0.528], ["C", 0.0, 0.6667, 0.528], ["C", 0.0, 0.1667, 0.528], ["Si", 0.1667, 0.5, 0.4868], ["Si", 0.3333, 0.8333, 0.4868], ["Si", 0.1667, 1.0, 0.4868], ["Si", 0.3333, 0.3333, 0.4868], ["Si", 0.5, 0.6667, 0.4868], ["Si", 0.5, 0.1667, 0.4868], ["Si", 0.6667, 0.5, 0.4868], ["Si", 0.8333, 0.8333, 0.4868], ["Si", 0.6667, 1.0, 0.4868], ["Si", 0.8333, 0.3333, 0.4868], ["Si", 0.0, 0.6667, 0.4868], ["Si", 0.0, 0.1667, 0.4868], ["C", 0.1667, 0.6667, 0.4731], ["C", 0.3333, 0.0, 0.4731], ["C", 0.1667, 0.1667, 0.4731], ["C", 0.3333, 0.5, 0.4731], ["C", 0.5, 0.8333, 0.4731], ["C", 0.5, 0.3333, 0.4731], ["C", 0.6667, 0.6667, 0.4731], ["C", 0.8333, 0.0, 0.4731], ["C", 0.6667, 0.1667, 0.4731], ["C", 0.8333, 0.5, 0.4731], ["C", 0.0, 0.8333, 0.4731], ["C", 0.0, 0.3333, 0.4731], ["Si", 0.1667, 0.6667, 0.432], ["Si", 0.3333, 0.0, 0.432], ["Si", 0.1667, 0.1667, 0.432], ["Si", 0.3333, 0.5, 0.432], ["Si", 0.5, 0.8333, 0.432], ["Si", 0.5, 0.3333, 0.432], ["Si", 0.6667, 0.6667, 0.432], ["Si", 0.8333, 0.0, 0.432], ["Si", 0.6667, 0.1667, 0.432], ["Si", 0.8333, 0.5, 0.432], ["Si", 0.0, 0.8333, 0.432], ["Si", 0.0, 0.3333, 0.432], ["C", 1.0, 0.5, 0.4184], ["C", 0.1667, 0.8333, 0.4184], ["C", 0.0, 0.0, 0.4184], ["C", 0.1667, 0.3333, 0.4184], ["C", 0.3333, 0.6667, 0.4184], ["C", 0.3333, 0.1667, 0.4184], ["C", 0.5, 0.5, 0.4184], ["C", 0.6667, 0.8333, 0.4184], ["C", 0.5, 1.0, 0.4184], ["C", 0.6667, 0.3333, 0.4184], ["C", 0.8333, 0.6667, 0.4184], ["C", 0.8333, 0.1667, 0.4184], ["Si", 1.0, 0.5, 0.3772], ["Si", 0.1667, 0.8333, 0.3772], ["Si", 0.0, 0.0, 0.3772], ["Si", 0.1667, 0.3333, 0.3772], ["Si", 0.3333, 0.6667, 0.3772], ["Si", 0.3333, 0.1667, 0.3772], ["Si", 0.5, 0.5, 0.3772], ["Si", 0.6667, 0.8333, 0.3772], ["Si", 0.5, 1.0, 0.3772], ["Si", 0.6667, 0.3333, 0.3772], ["Si", 0.8333, 0.6667, 0.3772], ["Si", 0.8333, 0.1667, 0.3772], ["C", 0.1667, 0.6667, 0.3635], ["C", 0.3333, 0.0, 0.3635], ["C", 0.1667, 0.1667, 0.3635], ["C", 0.3333, 0.5, 0.3635], ["C", 0.5, 0.8333, 0.3635], ["C", 0.5, 0.3333, 0.3635], ["C", 0.6667, 0.6667, 0.3635], ["C", 0.8333, 0.0, 0.3635], ["C", 0.6667, 0.1667, 0.3635], ["C", 0.8333, 0.5, 0.3635], ["C", 0.0, 0.8333, 0.3635], ["C", 0.0, 0.3333, 0.3635], ["H", 0.1667, 0.6667, 0.3402], ["H", 0.3333, 0.0, 0.3402], ["H", 0.1667, 0.1667, 0.3402], ["H", 0.3333, 0.5, 0.3402], ["H", 0.5, 0.8333, 0.3402], ["H", 0.5, 0.3333, 0.3402], ["H", 0.6667, 0.6667, 0.3402], ["H", 0.8333, 0.0, 0.3402], ["H", 0.6667, 0.1667, 0.3402], ["H", 0.8333, 0.5, 0.3402], ["H", 0.0, 0.8333, 0.3402], ["H", 0.0, 0.3333, 0.3402], ["Si", 0.9989, 0.499, 0.0012], ["Si", 0.1625, 0.8333, 0.9991], ["Si", 0.999, 0.9992, 0.9988], ["Si", 0.1652, 0.3344, 0.0005], ["Si", 0.3291, 0.6646, 0.0005], ["Si", 0.3347, 0.1688, 0.9999], ["Si", 0.5002, 0.5006, 0.0007], ["Si", 0.664, 0.8338, 0.9998], ["Si", 0.498, 0.0003, 0.9997], ["Si", 0.6657, 0.3348, 0.9997], ["Si", 0.8306, 0.6674, 0.0014], ["Si", 0.833, 0.1651, 0.9994], ["C", 0.1649, 0.6677, 0.0136], ["C", 0.3308, 0.9999, 0.013], ["C", 0.1664, 0.1675, 0.0129], ["C", 0.3328, 0.5001, 0.0136], ["C", 0.4964, 0.8325, 0.0133], ["C", 0.4999, 0.3342, 0.0139], ["C", 0.6645, 0.6676, 0.0141], ["C", 0.8326, 0.9991, 0.0131], ["C", 0.666, 0.1672, 0.0129], ["C", 0.8324, 0.5002, 0.0138], ["C", 0.9982, 0.8337, 0.0137], ["C", 0.9988, 0.3326, 0.014], ["Si", 0.1665, 0.6673, 0.0547], ["Si", 0.3326, 0.9997, 0.0544], ["Si", 0.1665, 0.1666, 0.0544], ["Si", 0.3333, 0.5, 0.0548], ["Si", 0.4992, 0.8331, 0.0546], ["Si", 0.5, 0.3333, 0.0548], ["Si", 0.6662, 0.667, 0.0549], ["Si", 0.8333, 0.9997, 0.0544], ["Si", 0.6666, 0.1668, 0.0543], ["Si", 0.833, 0.4996, 0.0548], ["Si", 0.9998, 0.8336, 0.0547], ["Si", 0.9996, 0.3328, 0.0549], ["C", 0.1667, 0.5, 0.0684], ["C", 0.3333, 0.8333, 0.0684], ["C", 0.1667, 1.0, 0.0684], ["C", 0.3333, 0.3333, 0.0684], ["C", 0.5, 0.6667, 0.0684], ["C", 0.5, 0.1667, 0.0684], ["C", 0.6667, 0.5, 0.0684], ["C", 0.8333, 0.8333, 0.0684], ["C", 0.6667, 1.0, 0.0684], ["C", 0.8333, 0.3333, 0.0684], ["C", 0.0, 0.6667, 0.0684], ["C", 0.0, 0.1667, 0.0684], ["Si", 0.1667, 0.5, 0.1096], ["Si", 0.3333, 0.8333, 0.1096], ["Si", 0.1667, 1.0, 0.1096], ["Si", 0.3333, 0.3333, 0.1096], ["Si", 0.5, 0.6667, 0.1096], ["Si", 0.5, 0.1667, 0.1096], ["Si", 0.6667, 0.5, 0.1096], ["Si", 0.8333, 0.8333, 0.1096], ["Si", 0.6667, 1.0, 0.1096], ["Si", 0.8333, 0.3333, 0.1096], ["Si", 0.0, 0.6667, 0.1096], ["Si", 0.0, 0.1667, 0.1096], ["C", 0.1667, 0.6667, 0.1233], ["C", 0.3333, 0.0, 0.1233], ["C", 0.1667, 0.1667, 0.1233], ["C", 0.3333, 0.5, 0.1233], ["C", 0.5, 0.8333, 0.1233], ["C", 0.5, 0.3333, 0.1233], ["C", 0.6667, 0.6667, 0.1233], ["C", 0.8333, 0.0, 0.1233], ["C", 0.6667, 0.1667, 0.1233], ["C", 0.8333, 0.5, 0.1233], ["C", 0.0, 0.8333, 0.1233], ["C", 0.0, 0.3333, 0.1233], ["Si", 0.1667, 0.6667, 0.1644], ["Si", 0.3333, 0.0, 0.1644], ["Si", 0.1667, 0.1667, 0.1644], ["Si", 0.3333, 0.5, 0.1644], ["Si", 0.5, 0.8333, 0.1644], ["Si", 0.5, 0.3333, 0.1644], ["Si", 0.6667, 0.6667, 0.1644], ["Si", 0.8333, 0.0, 0.1644], ["Si", 0.6667, 0.1667, 0.1644], ["Si", 0.8333, 0.5, 0.1644], ["Si", 0.0, 0.8333, 0.1644], ["Si", 0.0, 0.3333, 0.1644], ["C", 1.0, 0.5, 0.178], ["C", 0.1667, 0.8333, 0.178], ["C", 0.0, 0.0, 0.178], ["C", 0.1667, 0.3333, 0.178], ["C", 0.3333, 0.6667, 0.178], ["C", 0.3333, 0.1667, 0.178], ["C", 0.5, 0.5, 0.178], ["C", 0.6667, 0.8333, 0.178], ["C", 0.5, 1.0, 0.178], ["C", 0.6667, 0.3333, 0.178], ["C", 0.8333, 0.6667, 0.178], ["C", 0.8333, 0.1667, 0.178], ["Si", 1.0, 0.5, 0.2192], ["Si", 0.1667, 0.8333, 0.2192], ["Si", 0.0, 0.0, 0.2192], ["Si", 0.1667, 0.3333, 0.2192], ["Si", 0.3333, 0.6667, 0.2192], ["Si", 0.3333, 0.1667, 0.2192], ["Si", 0.5, 0.5, 0.2192], ["Si", 0.6667, 0.8333, 0.2192], ["Si", 0.5, 1.0, 0.2192], ["Si", 0.6667, 0.3333, 0.2192], ["Si", 0.8333, 0.6667, 0.2192], ["Si", 0.8333, 0.1667, 0.2192], ["C", 0.1667, 0.6667, 0.2329], ["C", 0.3333, 0.0, 0.2329], ["C", 0.1667, 0.1667, 0.2329], ["C", 0.3333, 0.5, 0.2329], ["C", 0.5, 0.8333, 0.2329], ["C", 0.5, 0.3333, 0.2329], ["C", 0.6667, 0.6667, 0.2329], ["C", 0.8333, 0.0, 0.2329], ["C", 0.6667, 0.1667, 0.2329], ["C", 0.8333, 0.5, 0.2329], ["C", 0.0, 0.8333, 0.2329], ["C", 0.0, 0.3333, 0.2329], ["H", 0.1667, 0.6667, 0.2562], ["H", 0.3333, 0.0, 0.2562], ["H", 0.1667, 0.1667, 0.2562], ["H", 0.3333, 0.5, 0.2562], ["H", 0.5, 0.8333, 0.2562], ["H", 0.5, 0.3333, 0.2562], ["H", 0.6667, 0.6667, 0.2562], ["H", 0.8333, 0.0, 0.2562], ["H", 0.6667, 0.1667, 0.2562], ["H", 0.8333, 0.5, 0.2562], ["H", 0.0, 0.8333, 0.2562], ["H", 0.0, 0.3333, 0.2562], ["O", 0.481, 0.0997, 0.7497], ["O", 0.0036, 0.4977, 0.9652], ["O", 0.0487, 0.7091, 0.7962], ["O", 0.6852, 0.702, 0.9143], ["O", 0.8789, 0.6753, 0.7419], ["O", 0.8567, 0.012, 0.6838], ["O", 0.438, 0.0353, 0.8569], ["Zn", 0.1897, 0.0027, 0.6634], ["Zn", 0.4959, 0.2907, 0.7502], ["O", 0.8604, 0.1864, 0.752], ["Zn", 0.8681, 0.1717, 0.8792], ["O", 0.9137, 0.403, 0.8004], ["Ta", 0.9044, 0.5512, 0.7783], ["O", 0.2481, 0.6833, 0.8576], ["O", 0.8255, 0.8656, 0.7825], ["O", 0.8491, 0.1767, 0.6321], ["Ta", 0.3845, 0.6753, 0.8315], ["Zn", 0.0384, 0.3577, 0.7471], ["Zn", 0.184, 0.8438, 0.825], ["Zn", 0.4685, 0.4158, 0.8687], ["Zn", 0.7835, 0.3544, 0.8346], ["Zn", 0.2462, 0.1966, 0.8119], ["Zn", 0.0612, 0.345, 0.8175], ["Zn", 0.6224, 0.7655, 0.8776], ["O", 0.5974, 0.2072, 0.8064], ["Zn", 0.0729, 0.5144, 0.874], ["O", 0.743, 0.5656, 0.7954], ["Zn", 0.8357, 0.8332, 0.6567], ["O", 0.8788, 0.0478, 0.9055], ["O", 0.5349, 0.6276, 0.7421], ["O", 0.6619, 0.3221, 0.6335], ["Zn", 0.6825, 0.517, 0.6569], ["O", 0.9972, 0.3242, 0.6798], ["O", 0.1701, 0.84, 0.6325], ["Zn", 0.8504, 0.0653, 0.7879], ["Zn", 0.6806, 0.1872, 0.7659], ["Ta", 0.6673, 0.549, 0.9353], ["Zn", 0.7109, 0.7549, 0.8164], ["Zn", 0.3398, 0.3333, 0.9373], ["O", 0.2887, 0.2358, 0.8543], ["O", 0.903, 0.517, 0.862], ["O", 0.3501, 0.5102, 0.6773], ["Zn", 0.1764, 0.5113, 0.6617], ["Ta", 0.9912, 0.1642, 0.6609], ["O", 0.2867, 0.467, 0.9114], ["Zn", 0.4997, 0.1572, 0.9404], ["Zn", 0.9767, 0.845, 0.7187], ["O", 0.9929, 0.3501, 0.918], ["Zn", 0.7449, 0.9043, 0.9291], ["O", 0.0101, 0.8417, 0.6792], ["O", 0.7728, 0.7582, 0.8541], ["O", 0.1582, 0.3255, 0.6319], ["O", 0.6198, 0.3922, 0.8516], ["Zn", 0.5072, 0.6604, 0.6521], ["Zn", 0.8363, 0.0433, 0.7246], ["Ta", 0.5624, 0.0316, 0.8271], ["O", 0.3724, 0.8599, 0.8102], ["O", 0.1613, 0.1726, 0.6786], ["O", 0.4107, 0.3378, 0.7864], ["O", 0.6694, 0.6742, 0.6798], ["Zn", 0.0089, 0.6724, 0.6601], ["O", 0.7415, 0.1578, 0.8488], ["O", 0.0069, 0.0016, 0.9632], ["Zn", 0.1699, 0.2765, 0.8822], ["Zn", 0.5374, 0.0269, 0.8926], ["O", 0.6691, 0.8262, 0.6319], ["Zn", 0.8137, 0.306, 0.9412], ["O", 0.4049, 0.3003, 0.7153], ["O", 0.0492, 0.329, 0.8603], ["Zn", 0.8217, 0.4873, 0.7188], ["Zn", 0.8494, 0.3506, 0.6547], ["O", 0.6645, 0.3409, 0.9636], ["Zn", 0.9991, 0.6601, 0.943], ["O", 0.3387, 0.6709, 0.6323], ["O", 0.8238, 0.4884, 0.6789], ["Zn", 0.3314, 0.8336, 0.6553], ["Zn", 0.2767, 0.0724, 0.8751], ["Zn", 0.6166, 0.7598, 0.7082], ["O", 0.5222, 0.396, 0.9111], ["O", 0.2462, 0.5155, 0.808], ["O", 0.6471, 0.8286, 0.9646], ["O", 0.3354, 0.1684, 0.6334], ["O", 0.3275, 0.0017, 0.9111], ["O", 0.0117, 0.525, 0.7433], ["Zn", 0.3663, 0.4914, 0.7765], ["Zn", 0.3959, 0.4773, 0.7156], ["O", 0.5069, 0.4989, 0.9646], ["Zn", 0.0333, 0.9687, 0.7791], ["O", 0.8208, 0.6612, 0.9657], ["O", 0.4994, 0.9892, 0.6314], ["O", 0.3389, 0.8072, 0.7456], ["O", 0.316, 0.6527, 0.964], ["Zn", 0.1841, 0.6683, 0.7233], ["O", 0.2111, 0.0063, 0.7959], ["O", 0.1804, 0.6773, 0.6822], ["O", 0.7171, 0.3834, 0.7525], ["O", 0.8402, 0.6689, 0.632], ["O", 0.2251, 0.389, 0.743], ["O", 0.1184, 0.861, 0.8632], ["O", 0.6191, 0.92, 0.7249], ["O", 0.9946, 0.0137, 0.6318], ["O", 0.6609, 0.2138, 0.9101], ["Zn", 0.2451, 0.8154, 0.8886], ["O", 0.0281, 0.0261, 0.7372], ["O", 0.8248, 0.5329, 0.919], ["O", 0.1496, 0.8309, 0.9633], ["O", 0.3442, 0.1749, 0.9638], ["O", 0.0112, 0.5079, 0.6324], ["O", 0.5074, 0.4881, 0.6321], ["O", 0.4503, 0.5806, 0.8566], ["O", 0.5169, 0.6892, 0.797], ["Ta", 0.1667, 0.4984, 0.9351], ["Zn", 0.7124, 0.673, 0.7616], ["Zn", 0.4576, 0.9747, 0.717], ["Zn", 0.5718, 0.3823, 0.811], ["Zn", 0.5223, 0.8196, 0.7644], ["Zn", 0.1805, 0.0086, 0.9404], ["O", 0.0485, 0.1692, 0.8016], ["O", 0.4949, 0.9982, 0.964], ["Zn", 0.3314, 0.9477, 0.7737], ["Zn", 0.7195, 0.3894, 0.8872], ["O", 0.1685, 0.3463, 0.9643], ["Zn", 0.9117, 0.7046, 0.8608], ["Zn", 0.2011, 0.1956, 0.7235], ["Zn", 0.3288, 0.3364, 0.6559], ["O", 0.5697, 0.8616, 0.8437], ["O", 0.6455, 0.0008, 0.7894], ["O", 0.3799, 0.0084, 0.6815], ["O", 0.8416, 0.1663, 0.964], ["Zn", 0.4723, 0.8247, 0.9449], ["O", 0.182, 0.1706, 0.9154], ["Zn", 0.0026, 0.1552, 0.9386], ["O", 0.5468, 0.8627, 0.9061], ["O", 0.1471, 0.6456, 0.9143], ["Zn", 0.4999, 0.1478, 0.652]]}, "definitions": "The barrier for holes is the channel's valence edge less the insulator's, and that for electrons is the insulator's conduction edge less the channel's. By our own rule, the glass's valence edge passes over one filled level for every 20 anions, which in oxides usually puts it 0.2 to 0.7 eV under the highest, and with nitrogen can put it further. Its conduction edge passes over up to as many empty levels that are spread over fewer than ten atoms.", "run_times": ["r²SCAN and HSE06 on the channel's crystal (8 atoms): 8 s on 16 vCPUs (Intel Xeon).", "melt, quench and vibrations of the glass with PET-MAD, 6 runs (131 atoms): 2,982 to 3,126 s each on 4 vCPUs (AMD EPYC).", "r²SCAN relaxation of the glass in the DFT code, 6 runs (131 atoms): 144 to 1,215 s each on 16 vCPUs (AMD EPYC, Intel Xeon).", "levels of the glass in the DFT code, once with HSE06 and twice with dielectric-dependent PBE0, 6 runs (131 atoms): 438 to 1,562 s each on 16 vCPUs (AMD EPYC, Intel Xeon).", "melt and quench of the insulator on the channel with PET-MAD, 10 runs (303 atoms): 1,312 to 2,355 s each on 16 vCPUs (AMD EPYC).", "r²SCAN relaxation of the stack in the DFT code, 10 runs (399 atoms): 223 to 503 s each on 16 vCPUs (AMD EPYC, Intel Xeon)."]}